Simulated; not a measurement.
{"material": "TiAl₃ on 4H-SiC(0001)", "family": "contacts to silicon carbide", "design": {"semiconductor": "4H-SiC", "face": "(0001)", "contact": "TiAl3"}, "name": "TiAl₃ on 4H-SiC(0001)", "semiconductor": "4H-SiC", "semiconductor_face": "(0001)", "contact": "TiAl3", "contact_structure": "D0₂₂", "contact_space_group": "I4/mmm", "spin": "none, so any magnetic order is left out", "terminating_element": null, "segregated_element": null, "method": "Periodic cells of alternating semiconductor and contact, each with two interfaces and its own orientation of the contact, which takes the strain. The learned potential PET-MAD chose each cell's endings and arrangement. Our DFT code then relaxed all but the semiconductor's middle in r²SCAN (PAW, 480 eV). A barrier joins r²SCAN's Fermi level to the bulk's HSE06 band edges through the electrostatic potential in that middle, with spin–orbit coupling in the valence edge. It is the named face's, and the interface energy is the mean of that face's and the opposite one's. The interface energy is against the bulk semiconductor and the strained contact, whose strain energy is the learned potential's, at the chemical potentials given, which are in the middle of any range that is left free, and against the pure element for any added atoms. That with no reservoir has each cell at the potentials that favour it least, of those that the two crystals allow. A relaxation has settled once its forces are under 0.12 eV/Å and the next step promises under 0.03 eV, or once they are under 0.35 eV/Å and two steps have gained under 0.03 eV.", "check_against_measurements": {"summary": "This method failed its comparison with measurements on such contacts. Against 8 published barriers of cleanly laid or reacted contacts on bare 6H-SiC, it was 0.39 eV off (root mean square), and 0.18 eV too high on average. Seven more, on oxygen-covered 3C-SiC, were 0.71 eV too low. Over all 15, the difference between two contacts was 0.51 eV off, which is worse than the 0.41 eV of predicting none, and had the right sign in only 12 of 23 pairs that differ by 0.2 eV or more. Most compounds, and interface energies, are unchecked. The calculated gaps are 0.11 to 0.14 eV under the measured ones in Hara's thesis (Kyoto University). So these values are this method's, and aren't known to be a real contact's.", "properties": {}}, "notes": ["with one cell, the barrier is that of the arrangement found, and another search could give a different one", "on this polar face the barrier is rough, as the potential's slope in the semiconductor's middle is followed in a straight line to the face", "every interface is clean and at 0 K; the search lets the outer 3 to 4 Å of each crystal mix, which for a reactive metal can take up most or all of the contact, as that may be only 11 Å thick", "the search is short and can miss the lowest arrangement, and the barriers have no image lowering or band bending", "the k-mesh is shifted to leave out the zone's centre, so states at a band's very edge aren't sampled; a negative barrier means that the Fermi level lies in the band, and its size is rough", "VASP supplied the band edges' small steps from the k-mesh to the true extrema, and the spin–orbit shift", "the search could add or remove outer atoms, so the element that meets the contact needn't be the one that usually ends this face"], "electron_barrier_eV": 1.52, "hole_barrier_eV": 1.62, "hse06_band_gap_eV": 3.14, "interface_energy_J_per_m2": 1.56, "interface_energy_with_no_reservoir_J_per_m2": 1.85, "values_are": "means over the cells", "cells_without_a_result": 0, "barrier_standard_error_eV": 0.27, "barrier_standard_error_is": "from the 0.27 eV by which such a contact's cells usually scatter", "chemical_potentials_against_the_elements_eV": {"Si": -0.36, "C": -0.36, "Ti": -0.87, "Al": -0.29}, "cells": [{"contact_face": "(001)", "contact_strains_percent": [2.4, -1.5], "area_angstrom2": 73.7, "formula": "C81Al53Si82Ti15", "electron_barrier_eV": 1.52, "hole_barrier_eV": 1.62, "interface_energy_J_per_m2": 1.56, "rough_electron_barrier_at_the_opposite_face_eV": 2.27, "k_mesh": [6, 2, 1], "largest_force_eV_per_angstrom": 0.088, "relaxation_settled": true, "thickest_mixed_layer_angstrom": 0.1, "contact_atoms": 68, "contact_atoms_over_3.6_angstrom_from_the_semiconductors": 46, "structure_from_the_learned_potential": {"lattice_angstrom": [[0.0, 5.327, 0.0], [-13.841, -2.664, 0.0], [3.381, 1.658, 37.881]], "species": ["Ti", "Ti", "Al", "Al", "Al", "Al", "Al", "Ti", "Ti", "Ti", "Al", "Al", "Al", "Al", "Al", "Al", "Al", "Al", "Al", "C", "C", "C", "C", "C", "C", "C", "C", "C", "Si", "Si", "Si", "Si", "Si", "Si", "Si", "Si", "Si", "C", "C", "C", "C", "C", "C", "C", "C", "C", "Si", "Si", "Si", "Si", "Si", "Si", "Si", "Si", "Si", "C", "C", "C", "C", "C", "C", "C", "C", "C", "Si", "Si", "Si", "Si", "Si", "Si", "Si", "Si", "Si", "C", "C", "C", "C", "C", "C", "C", "C", "C", "Si", "Si", "Si", "Si", "Si", "Si", "Si", "Si", "Si", "C", "C", "C", "C", "C", "C", "C", "C", "C", "Si", "Si", "Si", "Si", "Si", "Si", "Si", "Si", "Si", "C", "C", "C", "C", "C", "C", "C", "C", "C", "Si", "Si", "Si", "Si", "Si", "Si", "Si", "Si", "Si", "C", "C", "C", "C", "C", "C", "C", "C", "C", "Si", "Si", "Si", "Si", "Si", "Si", "Si", "Si", "Si", "C", "C", "C", "C", "C", "C", "C", "C", "C", "Si", "Si", "Si", "Si", "Si", "Si", "Si", "Si", "Si", "C", "C", "C", "C", "C", "C", "C", "C", "C", "Si", "Si", "Si", "Si", "Si", "Si", "Si", "Si", "Si", "Al", "Al", "Al", "Al", "Al", "Al", "Al", "Al", "Al", "Si", "Ti", "Ti", "Ti", "Al", "Al", "Al", "Al", "Al", "Ti", "Ti", "Al", "Al", "Al", "Al", "Al", "Al", "Al", "Al", "Al", "Al", "Ti", "Ti", "Ti", "Ti", "Ti", "Al", "Al", "Al", "Al", "Al", "Al", "Al", "Al", "Al", "Al", "Al", "Al", "Al", "Al", "Al"], "cartesian_positions_angstrom": [[-3.247, 1.456, -14.486], [-6.017, 3.894, -14.488], [-5.986, 1.261, -14.511], [-3.285, 4.092, -14.499], [-0.5, 1.352, -14.444], [-8.762, -1.308, -14.448], [-11.551, 1.357, -14.43], [-8.759, 1.37, -14.431], [-0.505, 4.002, -14.413], [-11.548, -1.308, -14.389], [-4.629, 2.656, -12.436], [-7.536, 2.624, -12.403], [-1.724, 2.732, -12.396], [-10.45, 2.712, -12.36], [-12.638, 0.007, -12.355], [-9.68, 0.064, -12.342], [-13.415, 2.656, -12.336], [-2.686, 0.131, -12.333], [-6.464, -0.108, -12.329], [-4.615, 2.659, -10.411], [-3.047, -0.004, -10.387], [-6.179, 0.003, -10.381], [-1.544, 2.661, -10.379], [-7.69, 2.66, -10.383], [-9.268, -0.011, -10.373], [-10.748, 2.654, -10.364], [-13.808, 2.67, -10.362], [-12.329, 0.003, -10.36], [-4.611, -0.888, -9.83], [-6.154, 1.779, -9.792], [-3.078, 1.778, -9.788], [-1.514, 4.434, -9.782], [-7.721, -0.897, -9.785], [-9.223, 1.766, -9.775], [-10.792, -0.899, -9.769], [-0.013, 1.774, -9.768], [-12.284, 1.768, -9.762], [-4.615, 4.441, -7.907], [-6.15, 1.776, -7.884], [-3.08, 1.775, -7.884], [-1.53, 4.438, -7.877], [-7.698, -0.889, -7.88], [-9.224, 1.769, -7.87], [-10.774, -0.893, -7.866], [-0.007, 1.774, -7.864], [-12.298, 1.774, -7.86], [-3.078, 3.553, -7.264], [-6.151, 3.552, -7.264], [-4.614, 0.885, -7.261], [-1.544, 0.887, -7.249], [-7.686, 0.886, -7.251], [-9.23, 3.546, -7.248], [-10.762, 0.883, -7.242], [-13.839, 0.886, -7.243], [-12.309, -1.778, -7.24], [-1.54, 0.887, -5.347], [-12.305, -1.777, -5.34], [-13.841, 0.888, -5.343], [-9.228, -1.778, -5.346], [-10.763, 0.886, -5.342], [-6.15, 3.553, -5.356], [-7.687, 0.887, -5.348], [-3.077, 3.552, -5.356], [-4.614, 0.886, -5.355], [-13.843, -0.889, -4.726], [-10.765, -0.89, -4.726], [-12.302, 1.774, -4.726], [-7.689, -0.89, -4.73], [-9.225, 1.774, -4.728], [-4.613, 4.439, -4.732], [-6.15, 1.777, -4.732], [-1.54, 4.438, -4.729], [-3.078, 1.776, -4.732], [-13.841, -0.888, -2.836], [-10.765, -0.888, -2.836], [-12.303, 1.776, -2.836], [-7.69, -0.888, -2.836], [-9.227, 1.776, -2.836], [-4.614, 4.44, -2.836], [-6.152, 1.776, -2.836], [-1.538, 4.44, -2.836], [-3.076, 1.776, -2.836], [-12.303, 0.0, -2.205], [-9.227, 0.0, -2.205], [-10.765, 2.664, -2.205], [-6.152, 0.0, -2.205], [-7.69, 2.664, -2.205], [-3.076, 0.0, -2.205], [-4.614, 2.664, -2.205], [0.0, 0.0, -2.205], [-1.538, 2.664, -2.205], [-12.303, 0.0, -0.312], [-9.227, 0.0, -0.312], [-10.765, 2.664, -0.312], [-6.152, 0.0, -0.312], [-7.69, 2.664, -0.312], [-3.076, 0.0, -0.312], [-4.614, 2.664, -0.312], [0.0, 0.0, -0.312], [-1.538, 2.664, -0.312], [-13.841, -0.888, 0.312], [-10.765, -0.888, 0.312], [-12.303, 1.776, 0.312], [-7.69, -0.888, 0.312], [-9.227, 1.776, 0.312], [-4.614, 4.44, 0.312], [-6.152, 1.776, 0.312], [-1.538, 4.44, 0.312], [-3.076, 1.776, 0.312], [-13.841, -0.888, 2.199], [-10.765, -0.888, 2.199], [-12.303, 1.776, 2.199], [-7.69, -0.888, 2.199], [-9.227, 1.776, 2.199], [-4.614, 4.44, 2.199], [-6.152, 1.776, 2.199], [-1.538, 4.44, 2.199], [-3.076, 1.776, 2.199], [-1.538, 0.888, 2.83], [-12.303, -1.776, 2.83], [-13.841, 0.888, 2.83], [-9.227, -1.776, 2.83], [-10.765, 0.888, 2.83], [-6.152, 3.552, 2.83], [-7.69, 0.888, 2.83], [-3.076, 3.552, 2.83], [-4.614, 0.888, 2.83], [-1.536, 0.889, 4.728], [-12.302, -1.776, 4.731], [-13.839, 0.888, 4.728], [-9.229, -1.774, 4.729], [-10.766, 0.888, 4.729], [-6.151, 3.554, 4.724], [-7.691, 0.89, 4.726], [-3.073, 3.553, 4.725], [-4.612, 0.89, 4.725], [-13.839, -0.887, 5.353], [-10.766, -0.887, 5.356], [-12.302, 1.775, 5.353], [-7.69, -0.885, 5.346], [-9.23, 1.776, 5.351], [-4.612, 4.441, 5.346], [-6.151, 1.778, 5.345], [-1.536, 4.44, 5.35], [-3.075, 1.778, 5.348], [-6.154, 1.78, 7.232], [-7.688, -0.883, 7.235], [-4.609, 4.442, 7.234], [-3.079, 1.779, 7.239], [-1.534, 4.441, 7.241], [-9.234, 1.778, 7.244], [-12.301, 1.774, 7.248], [-13.838, -0.886, 7.25], [-10.766, -0.886, 7.256], [-7.693, 2.667, 7.862], [-6.146, 0.003, 7.862], [-3.072, 0.004, 7.868], [-1.54, 2.663, 7.871], [-4.619, 2.667, 7.869], [-13.836, 2.662, 7.874], [-9.222, 0.001, 7.877], [-10.77, 2.666, 7.884], [-12.303, 0.003, 7.888], [-7.706, 2.662, 9.748], [-6.138, -0.001, 9.75], [-1.545, 2.658, 9.768], [-3.06, 0.002, 9.767], [-13.829, 2.652, 9.772], [-4.632, 2.666, 9.771], [-9.215, -0.002, 9.782], [-10.782, 2.661, 9.798], [-12.305, 0.001, 9.804], [-1.53, 4.433, 10.404], [-6.175, 1.764, 10.403], [-9.229, 1.779, 10.409], [-7.667, -0.908, 10.41], [-4.603, 4.445, 10.406], [-3.088, 1.774, 10.416], [-0.012, 1.743, 10.426], [-10.756, -0.892, 10.438], [-12.311, 1.774, 10.445], [-12.328, -0.974, 12.811], [-1.216, 1.682, 12.848], [-9.611, -1.001, 12.848], [-3.927, 1.668, 12.867], [-6.886, -0.993, 12.873], [-9.538, 1.67, 12.887], [-1.265, 4.352, 12.887], [-6.697, 1.671, 12.888], [-4.097, 4.338, 12.886], [-12.307, 1.7, 12.908], [-13.665, 0.372, 14.838], [-10.975, 2.993, 14.857], [-8.192, 0.349, 14.876], [-8.189, 3.009, 14.906], [-2.62, 3.004, 14.907], [-13.715, -2.292, 14.912], [-5.406, 0.339, 14.912], [-10.931, 0.328, 14.932], [-5.397, 3.004, 14.887], [-2.624, 0.339, 14.885], [-4.013, 4.323, 17.04], [-1.246, 1.686, 17.032], [-9.553, -0.995, 17.046], [-6.798, 1.686, 17.043], [-12.321, 1.684, 17.033], [-4.026, 1.66, 17.042], [-1.242, 4.346, 17.032], [-9.562, 1.673, 17.05], [-6.786, -0.979, 17.045], [-12.32, -0.983, 17.042], [-8.174, 3.012, 19.182], [-5.409, 0.34, 19.17], [-13.703, -2.302, 19.152], [-10.934, 0.348, 19.172], [-2.632, 2.99, 19.151], [-5.409, 3.003, 19.179], [-2.639, 0.328, 19.166], [-10.939, 3.011, 19.189], [-8.173, 0.348, 19.191], [-13.702, 0.36, 19.168], [-6.784, -0.964, 21.324], [-4.021, 1.634, 21.298], [-12.32, -0.945, 21.305], [-9.554, 1.659, 21.329], [-1.248, 4.336, 21.265], [-6.786, 1.701, 21.33], [-4.019, 4.299, 21.29], [-12.32, 1.716, 21.3], [-9.553, -1.006, 21.334], [-1.248, 1.672, 21.276]]}, "structure_relaxed_in_r2scan": {"lattice_angstrom": [[0.0, 5.327, 0.0], [-13.841, -2.664, 0.0], [3.389, 1.664, 37.86]], "species": ["Ti", "Ti", "Al", "Al", "Al", "Al", "Al", "Ti", "Ti", "Ti", "Al", "Al", "Al", "Al", "Al", "Al", "Al", "Al", "Al", "C", "C", "C", "C", "C", "C", "C", "C", "C", "Si", "Si", "Si", "Si", "Si", "Si", "Si", "Si", "Si", "C", "C", "C", "C", "C", "C", "C", "C", "C", "Si", "Si", "Si", "Si", "Si", "Si", "Si", "Si", "Si", "C", "C", "C", "C", "C", "C", "C", "C", "C", "Si", "Si", "Si", "Si", "Si", "Si", "Si", "Si", "Si", "C", "C", "C", "C", "C", "C", "C", "C", "C", "Si", "Si", "Si", "Si", "Si", "Si", "Si", "Si", "Si", "C", "C", "C", "C", "C", "C", "C", "C", "C", "Si", "Si", "Si", "Si", "Si", "Si", "Si", "Si", "Si", "C", "C", "C", "C", "C", "C", "C", "C", "C", "Si", "Si", "Si", "Si", "Si", "Si", "Si", "Si", "Si", "C", "C", "C", "C", "C", "C", "C", "C", "C", "Si", "Si", "Si", "Si", "Si", "Si", "Si", "Si", "Si", "C", "C", "C", "C", "C", "C", "C", "C", "C", "Si", "Si", "Si", "Si", "Si", "Si", "Si", "Si", "Si", "C", "C", "C", "C", "C", "C", "C", "C", "C", "Si", "Si", "Si", "Si", "Si", "Si", "Si", "Si", "Si", "Al", "Al", "Al", "Al", "Al", "Al", "Al", "Al", "Al", "Si", "Ti", "Ti", "Ti", "Al", "Al", "Al", "Al", "Al", "Ti", "Ti", "Al", "Al", "Al", "Al", "Al", "Al", "Al", "Al", "Al", "Al", "Ti", "Ti", "Ti", "Ti", "Ti", "Al", "Al", "Al", "Al", "Al", "Al", "Al", "Al", "Al", "Al", "Al", "Al", "Al", "Al", "Al"], "cartesian_positions_angstrom": [[-3.253, 1.467, -14.458], [-6.023, 3.879, -14.455], [-6.002, 1.252, -14.507], [-3.285, 4.096, -14.499], [-0.499, 1.35, -14.428], [-8.769, -1.293, -14.443], [-11.562, 1.355, -14.411], [-8.777, 1.389, -14.424], [-0.516, 4.0, -14.404], [-11.55, -1.31, -14.386], [-4.627, 2.646, -12.389], [-7.545, 2.59, -12.374], [-1.708, 2.76, -12.365], [-10.467, 2.747, -12.343], [-12.627, -0.035, -12.338], [-9.645, 0.104, -12.323], [-13.426, 2.62, -12.32], [-2.716, 0.155, -12.305], [-6.399, -0.143, -12.294], [-4.614, 2.655, -10.402], [-3.051, -0.011, -10.38], [-6.169, 0.012, -10.368], [-1.545, 2.658, -10.378], [-7.686, 2.664, -10.385], [-9.259, -0.013, -10.378], [-10.747, 2.654, -10.37], [-13.81, 2.678, -10.371], [-12.325, 0.011, -10.368], [-4.609, -0.893, -9.805], [-6.152, 1.784, -9.773], [-3.077, 1.776, -9.774], [-1.514, 4.435, -9.773], [-7.712, -0.894, -9.774], [-9.219, 1.769, -9.768], [-10.787, -0.895, -9.765], [-0.008, 1.779, -9.761], [-12.286, 1.775, -9.758], [-4.613, 4.441, -7.897], [-6.15, 1.777, -7.879], [-3.078, 1.774, -7.88], [-1.528, 4.439, -7.878], [-7.696, -0.887, -7.88], [-9.223, 1.772, -7.873], [-10.774, -0.891, -7.871], [-0.004, 1.777, -7.868], [-12.297, 1.777, -7.866], [-3.075, 3.553, -7.258], [-6.151, 3.553, -7.256], [-4.614, 0.887, -7.253], [-1.54, 0.888, -7.247], [-7.687, 0.888, -7.247], [-9.231, 3.55, -7.247], [-10.763, 0.886, -7.243], [-13.837, 0.888, -7.242], [-12.308, -1.776, -7.239], [-1.539, 0.888, -5.349], [-12.305, -1.776, -5.344], [-13.84, 0.888, -5.346], [-9.228, -1.777, -5.349], [-10.764, 0.886, -5.346], [-6.151, 3.553, -5.355], [-7.688, 0.888, -5.349], [-3.076, 3.552, -5.355], [-4.614, 0.886, -5.353], [-13.842, -0.888, -4.726], [-10.766, -0.889, -4.726], [-12.303, 1.776, -4.726], [-7.689, -0.888, -4.729], [-9.226, 1.774, -4.728], [-4.614, 4.44, -4.73], [-6.151, 1.776, -4.73], [-1.539, 4.44, -4.729], [-3.077, 1.775, -4.731], [-13.841, -0.888, -2.836], [-10.765, -0.888, -2.836], [-12.303, 1.776, -2.836], [-7.69, -0.888, -2.836], [-9.227, 1.776, -2.836], [-4.614, 4.44, -2.836], [-6.152, 1.776, -2.836], [-1.538, 4.44, -2.836], [-3.076, 1.776, -2.836], [-12.303, 0.0, -2.205], [-9.227, 0.0, -2.205], [-10.765, 2.664, -2.205], [-6.152, 0.0, -2.205], [-7.69, 2.664, -2.205], [-3.076, 0.0, -2.205], [-4.614, 2.664, -2.205], [0.0, 0.0, -2.205], [-1.538, 2.664, -2.205], [-12.303, 0.0, -0.312], [-9.227, 0.0, -0.312], [-10.765, 2.664, -0.312], [-6.152, 0.0, -0.312], [-7.69, 2.664, -0.312], [-3.076, 0.0, -0.312], [-4.614, 2.664, -0.312], [0.0, 0.0, -0.312], [-1.538, 2.664, -0.312], [-13.841, -0.888, 0.312], [-10.765, -0.888, 0.312], [-12.303, 1.776, 0.312], [-7.69, -0.888, 0.312], [-9.227, 1.776, 0.312], [-4.614, 4.44, 0.312], [-6.152, 1.776, 0.312], [-1.538, 4.44, 0.312], [-3.076, 1.776, 0.312], [-13.841, -0.888, 2.199], [-10.765, -0.888, 2.199], [-12.303, 1.776, 2.199], [-7.69, -0.888, 2.199], [-9.227, 1.776, 2.199], [-4.614, 4.44, 2.199], [-6.152, 1.776, 2.199], [-1.538, 4.44, 2.199], [-3.076, 1.776, 2.199], [-1.538, 0.888, 2.83], [-12.303, -1.776, 2.83], [-13.841, 0.888, 2.83], [-9.227, -1.776, 2.83], [-10.765, 0.888, 2.83], [-6.152, 3.552, 2.83], [-7.69, 0.888, 2.83], [-3.076, 3.552, 2.83], [-4.614, 0.888, 2.83], [-1.536, 0.885, 4.732], [-12.303, -1.781, 4.735], [-13.84, 0.883, 4.73], [-9.23, -1.779, 4.732], [-10.767, 0.881, 4.73], [-6.152, 3.55, 4.725], [-7.693, 0.887, 4.726], [-3.073, 3.548, 4.726], [-4.614, 0.885, 4.725], [-13.84, -0.891, 5.354], [-10.766, -0.892, 5.356], [-12.303, 1.768, 5.351], [-7.691, -0.889, 5.344], [-9.232, 1.77, 5.348], [-4.611, 4.436, 5.342], [-6.152, 1.774, 5.34], [-1.536, 4.435, 5.348], [-3.077, 1.773, 5.345], [-6.157, 1.772, 7.227], [-7.689, -0.89, 7.233], [-4.606, 4.434, 7.23], [-3.08, 1.773, 7.237], [-1.533, 4.433, 7.242], [-9.236, 1.768, 7.244], [-12.303, 1.764, 7.251], [-13.84, -0.893, 7.256], [-10.766, -0.893, 7.262], [-7.696, 2.659, 7.854], [-6.143, -0.005, 7.852], [-3.07, -0.004, 7.861], [-1.545, 2.655, 7.869], [-4.625, 2.66, 7.86], [-13.837, 2.654, 7.873], [-9.219, -0.007, 7.876], [-10.772, 2.655, 7.879], [-12.305, -0.007, 7.889], [-7.706, 2.652, 9.736], [-6.127, -0.009, 9.738], [-1.556, 2.648, 9.776], [-3.056, -0.007, 9.757], [-13.83, 2.643, 9.769], [-4.644, 2.659, 9.762], [-9.203, -0.011, 9.795], [-10.78, 2.651, 9.787], [-12.306, -0.011, 9.831], [-1.527, 4.425, 10.411], [-6.189, 1.752, 10.394], [-9.229, 1.78, 10.409], [-7.637, -0.922, 10.4], [-4.591, 4.44, 10.391], [-3.116, 1.766, 10.397], [-0.029, 1.733, 10.423], [-10.74, -0.905, 10.429], [-12.309, 1.774, 10.443], [-12.328, -0.957, 12.87], [-1.139, 1.719, 12.878], [-9.679, -0.998, 12.893], [-3.84, 1.663, 12.873], [-6.964, -0.948, 12.86], [-9.518, 1.677, 12.895], [-1.297, 4.393, 12.889], [-6.63, 1.713, 12.866], [-4.159, 4.34, 12.881], [-12.304, 1.724, 12.925], [-13.664, 0.422, 14.871], [-10.974, 2.973, 14.896], [-8.199, 0.372, 14.893], [-8.184, 3.029, 14.926], [-2.616, 3.015, 14.931], [-13.714, -2.251, 14.953], [-5.407, 0.356, 14.927], [-10.932, 0.314, 14.982], [-5.397, 3.02, 14.898], [-2.616, 0.343, 14.904], [-4.019, 4.333, 17.032], [-1.246, 1.701, 17.034], [-9.553, -0.99, 17.044], [-6.791, 1.698, 17.037], [-12.322, 1.695, 17.04], [-4.019, 1.669, 17.032], [-1.246, 4.365, 17.035], [-9.554, 1.676, 17.048], [-6.791, -0.964, 17.035], [-12.32, -0.973, 17.047], [-8.176, 3.02, 19.176], [-5.41, 0.353, 19.163], [-13.702, -2.294, 19.161], [-10.934, 0.355, 19.173], [-2.631, 3.001, 19.154], [-5.408, 3.016, 19.161], [-2.639, 0.335, 19.151], [-10.934, 3.017, 19.176], [-8.17, 0.358, 19.182], [-13.701, 0.372, 19.158], [-6.786, -0.957, 21.304], [-4.025, 1.646, 21.281], [-12.318, -0.938, 21.289], [-9.552, 1.667, 21.313], [-1.25, 4.342, 21.255], [-6.788, 1.71, 21.308], [-4.023, 4.314, 21.273], [-12.317, 1.721, 21.287], [-9.553, -0.998, 21.314], [-1.251, 1.678, 21.264]]}}], "notes_on_the_results": {"notes": ["the search could add or remove atoms at the chemical potentials given, as if from a reservoir, and the interface energy includes what that gained; had the two crystals been their only source, with pure elements left over, the same cells would give 1.85 J/m², or less if those elements reacted in turn"]}, "run_times": ["structure search with the learned potential PET-MAD, 2 runs (137 to 231 atoms): 944 to 1,125 s each on 16 vCPUs (AMD EPYC).", "r²SCAN relaxation in our DFT code (231 atoms): 194 s on 16 vCPUs (AMD EPYC).", "r²SCAN single point in our DFT code (231 atoms): 672 s on 16 vCPUs (AMD EPYC)."]}